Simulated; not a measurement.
{"formula": "MnPtGe", "space_group": "Pnma", "property": "relaxed structure and formation energy", "method": {"name": "r²SCAN", "program": "our DFT code", "known_error": "On magnetic metals in our tests, it missed measured formation enthalpies by 0.08 eV per atom and volumes by 2% on average. Its competing phases and elements may have used any of our builds. Put on one zero, their energies agreed within 0.13 meV per atom in nine of ten, but about one magnetic run in fifty ended in another state."}, "notes": ["A learned potential took the relaxation's first steps, and DFT finished it. No distortion of lower symmetry was looked for, except any that an order of spins or orbitals brings, so the crystal may be unstable against one.", "The values with spin–orbit coupling rest on a further run, with no atom moved and the spins started along c. All the others leave it out. In our tests on six compounds, our DFT code and VASP differed by 0.01 eV per atom on average in the coupling's effect on the formation energy.", "The hull is built from a list of measured and predicted phases of these elements, in the same method. Most of those were relaxed by a learned potential and then loosely by DFT, which in a few left the potential's cell as it was.", "In our tests the cohesive energies of 22 transition metals missed by 0.4 eV per atom on average, and a compound carries its elements' errors in proportion.", "The states at the Fermi level are averaged over about 0.1 eV.", "The formation energy is relative to antiferromagnetic δ-Mn (lower in r²SCAN than its usual form), fcc Pt and diamond Ge.", "r²SCAN can give a metal moments that are too large, or that the real one lacks, and can choose the wrong order.", "r²SCAN's large moments on Mn made several metals' volumes over 5% too large in our tests."], "caution": "Some of these results are doubtful; see the notes after them.", "values": {"formation_energy_eV_per_atom": -0.485, "energy_above_hull_meV_per_atom": 21, "cohesive_energy_eV_per_atom": 4.75, "band_gap_eV": 0.0, "states_at_fermi_level_per_eV_per_atom": 0.29, "unenhanced_sommerfeld_coefficient_mJ_per_K2_per_mol_of_atoms": 0.69, "density_g_per_cm3": 11.04, "volume_Å3_per_atom": 16.18, "magnetic_order": "antiferromagnetic", "kind_of_order_is_decided_in_this_method": true, "net_moment_μB_per_formula_unit": 0.0, "formation_energy_with_spin_orbit_eV_per_atom": -0.472, "band_gap_with_spin_orbit_eV": 0.0, "states_at_fermi_level_with_spin_orbit_per_eV_per_atom": 0.3, "dimensions_of_bonding": 3, "is_polar": false, "nearest_neighbours_Å": {"Pt–Ge": 2.47, "Mn–Pt": 2.76}, "neighbours": {"Mn": "5 Pt (2 at 2.76, 2 at 2.77 and 1 at 2.85 Å), 6 Ge at 2.84 to 3.24 Å and 2 Mn at 3.28 Å", "Pt": "4 Ge (1 at 2.47, 2 at 2.51 and 1 at 2.57 Å) and 5 Mn (2 at 2.76, 2 at 2.77 and 1 at 2.85 Å)", "Ge": "4 Pt (1 at 2.47, 2 at 2.51 and 1 at 2.57 Å), 6 Mn at 2.84 to 3.24 Å and 2 Ge at 3.05 Å [distorted cuboctahedron]"}, "shortest_distances_of_other_pairs_Å": {"Pt–Pt": 3.64}, "lowest_mixture_of_other_formulas": [{"formula": "MnPt", "space_group": "P4/mmm", "share_of_atoms": 0.667, "formation_energy_eV_per_atom": -0.76, "structure_is_from": "the Materials Project"}, {"formula": "Ge", "share_of_atoms": 0.333}], "energy_above_that_mixture_meV_per_atom": 21}, "measured": ["Measured on MnPtGe (P-62c): saturation moment per atom 1.1 μB (powder, 1.8 K, SQUID magnetometry)."], "structure": {"cell": {"a": 6.355, "b": 3.871, "c": 7.89}, "sites": [["Mn", "4c", -0.0314, 0.25, 0.1655], ["Pt", "4c", 0.224, 0.25, 0.637], ["Ge", "4c", 0.3307, 0.25, 0.9385]], "relaxed_in": "r²SCAN", "before_relaxation": {"source": "a calculated one from the Alexandria database", "space_group": "Pnma", "cell": {"a": 6.239, "b": 3.881, "c": 7.591}, "sites": [["Mn", "4c", 0.0376, 0.25, 0.1806], ["Pt", "4c", 0.1517, 0.25, 0.5683], ["Ge", "4c", 0.2387, 0.25, 0.8813]]}}, "notes_on_the_results": {"notes": ["The crystal's relaxation moved far from the starting structure.", "Another structure of this formula, one built by analogy with a form of MnNiGe, in space group Pnma too, with much the same sites, lies 18 meV per atom above the crystal.", "In its magnetic order, a distortion shifts atoms by up to 0.02 Å, which is averaged out in the structure that is given.", "It has no gap, as the valence and conduction bands overlap, by at least 0.55 eV.", "With spin–orbit coupling it has no gap, as the valence and conduction bands overlap by at least 0.47 eV. Without it there is none, as they overlap by at least 0.55 eV. The two overlaps come from different k-points, so a change in them needn't all be the coupling's."]}, "run_times": {"relaxation_and_ground_state": ["The learned potential PET-OMat, first guess at the structure, which DFT may not use (12 atoms): 8 s on 4 vCPUs (Intel Xeon).", "Our DFT code, r²SCAN single point (12 atoms, 54 k-points, spin-polarised): 28 s on 4 vCPUs (Intel Xeon).", "Our DFT code, r²SCAN single point, 34 runs (spin-polarised): from 8 s (12 atoms, 224 k-points, light settings) to 3.5 min (48 atoms, 96 k-points, light settings) on 16 vCPUs, summing to 20 min.", "Our DFT code, r²SCAN relaxation, 5 runs (spin-polarised): from 43 s (24 atoms, 100 k-points, 6 steps) to 2.1 min (24 atoms, 240 k-points, 4 steps) on 16 vCPUs, summing to 6.5 min.", "Our DFT code, r²SCAN single point with band energies, 3 runs (24 atoms, 240 k-points, spin-polarised): from 49 s (bands at 40 k-points) to 3.5 min (bands at 175 k-points) on 16 vCPUs, summing to 5.9 min.", "Our DFT code, r²SCAN single point with density of states (24 atoms, 54 k-points, 432-point k-mesh for the density of states, spin-polarised): 50 s on 16 vCPUs (AMD EPYC).", "Our DFT code, r²SCAN+SOC single point with density of states (24 atoms, 54 k-points, 432-point k-mesh for the density of states): 8.0 min on 16 vCPUs (Intel Xeon).", "Our DFT code, r²SCAN+SOC single point with band energies (24 atoms, 54 k-points, bands at 15 k-points): 86 s on 16 vCPUs (Intel Xeon).", "Together these used 11 vCPU-hours."]}}